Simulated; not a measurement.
{"formula": "In3GaO6", "space_group": "Ia-3", "property": "Seebeck coefficient against doping and temperature", "of": {"carriers": "electrons"}, "method": {"name": "Boltzmann equation at a constant relaxation time, on HSE06's bands with spin–orbit coupling, as our own script fitted them to its levels and r²SCAN's", "program": "The DFT code and BoltzTraP2 26.3.1"}, "notes": ["BoltzTraP2 interpolated the bands from 54 k-points that symmetry leaves distinct, and misses further points near the edges by about 3 meV.", "Each mass is that of one parabolic band with as many electrons and the same conductivity or Seebeck coefficient.", "While one sign of carrier conducts, the coefficient depends on how the relaxation time changes with energy, and not on its length. The second set of values has scattering in proportion to the density of states, which in doped crystals missed measurements by more, nearly always falling short, and sometimes had the wrong sign.", "The highest power factor is sought among the dopings of 10¹⁷ to 10²¹ per cm³ that give the coefficient the carriers' own sign, and leave the Fermi level within 0.5 eV of the gap.", "Doping only moves the Fermi level in the static crystal's bands, which is crude at 10²¹ per cm³. Phonon drag and polarons are left out, and whether the crystal can be so doped or so heated isn't calculated.", "The remaining notes are on the crystal's structure and ground state.", "The gap of an oxide of Zn, Cd, In or tetravalent Sn in r²SCAN is often half the real one."], "caution": "Some of these results are doubtful; see the notes after them.", "values": {"net_doping_per_cm3": [1e+18, 1e+19, 1e+20, 1e+21], "seebeck_coefficient_microvolt_per_K": {"300 K": [-305, -129, -34, null], "600 K": [-394, -205, -66, null], "900 K": [-448, -255, -95, null]}, "seebeck_coefficient_with_scattering_by_density_of_states_microvolt_per_K": {"300 K": [-257, -93, -18, null], "600 K": [-345, -160, -38, null], "900 K": [-397, -206, -58, null]}, "conductivity_over_relaxation_time_1e18_per_ohm_m_s": {"300 K": [0.12, 1.2, 11, null], "600 K": [0.12, 1.2, 10, null], "900 K": [0.11, 1.1, 10, null]}, "fermi_level_above_the_conduction_band_bottom_eV": {"300 K": [-0.02, 0.06, 0.32, null], "600 K": [-0.11, 0.03, 0.31, null], "900 K": [-0.21, -0.01, 0.3, null]}, "conductivity_mass_in_electron_masses": {"300 K": [0.23, 0.24, 0.27, null], "600 K": [0.24, 0.24, 0.27, null], "900 K": [0.25, 0.25, 0.27, null]}, "seebeck_mass_in_electron_masses": {"300 K": [0.23, 0.23, 0.24, null], "600 K": [0.23, 0.23, 0.24, null], "900 K": [0.23, 0.24, 0.24, null]}, "highest_power_factor_over_relaxation_time_1e10_W_per_m_K2_s": {"300 K": 2.0, "600 K": 5.5, "900 K": 9.9}, "doping_at_that_power_factor_per_cm3": {"300 K": 1e+19, "600 K": 3e+19, "900 K": 5e+19}, "seebeck_coefficient_at_that_power_factor_microvolt_per_K": {"300 K": -129, "600 K": -134, "900 K": -135}, "gap_of_these_bands_eV": 2.75}, "structure": {"cell": {"a": 9.935}, "sites": [["In", "24d", 0.2864, 0, 0.25], ["Ga", "8a", 0, 0, 0], ["O", "48e", 0.0868, 0.1331, 0.6291]], "relaxed_in": "r²SCAN", "starting_structure": "an ordered model of a disordered alloy, made by putting other elements into a structure from the Materials Project or the Crystallography Open Database and relaxing it with the learned potential PET-OMat"}, "ground_state": {"method": "r²SCAN", "program": "dft", "energy_above_hull_meV_per_atom": 39, "magnetic_order": "none"}, "notes_on_the_results": {"notes": ["The bands are r²SCAN's, corrected by a fit to HSE06's own levels at 33 k-points. Near the edges the fit misses a point that is left out of it by about 1 meV, on average.", "The bands have a gap of 2.75 eV, against a gap of 1.78 eV in r²SCAN with spin–orbit coupling.", "Within 0.3 eV of their bottom, the conduction bands have minima at Γ (one valley).", "A null Seebeck coefficient at one doping is where the Fermi level would lie over 0.5 eV beyond the gap, which wasn't calculated.", "The remaining notes are on the crystal's structure and ground state.", "Another structure of this formula, one from Alexandria in space group R-3, lies 19 meV per atom below the crystal."], "on_the_method": {"known_error": "In our only tests with gaps over 1 eV in r²SCAN, on three oxides and TiCoSb, whose gaps reach 2.2 eV, it fell short of all 14 measured coefficients, typically by a third."}}, "run_times": {"this_property": ["r²SCAN+SOC single point with band energies, 6 runs (40 atoms, 3×3×3 k-mesh): from 18 s (bands at 4 k-points) to 47 s (bands at 26 k-points) on 16 vCPUs, summing to 3.1 min.", "Gaussian-process model of a hybrid's correction to the bands, 3 runs: 1 to 2 s each on 4 vCPUs (AMD EPYC), summing to 4 s.", "HSE06+SOC single point with band energies, 5 runs (40 atoms, 2×2×2 k-mesh, bands at 6 k-points, light settings): 2.1 to 4.2 min each on 32 vCPUs (AMD EPYC), summing to 15 min.", "BoltzTraP2, band interpolation and Boltzmann transport (40 atoms, 25 bands, 54 irreducible k-points): 7 s on 4 vCPUs (AMD EPYC).", "BoltzTraP2, band interpolation and search for valleys (40 atoms, 25 bands, 54 irreducible k-points): 3 s on 4 vCPUs (AMD EPYC).", "Together these used 9.0 vCPU-hours."]}}